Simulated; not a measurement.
{"formula": "Mg4Pd2Zn", "space_group": "P4/mmm", "property": "relaxed structure and formation energy", "method": {"name": "r²SCAN", "program": "dft", "known_error": "On alloys and other crystals with few anions or none in our tests, it missed measured formation enthalpies by 0.05 eV per atom and volumes by 1.5% on average. Its competing phases and elements may have used any of our builds. Put on one zero, their energies agreed within 0.13 meV per atom in nine of ten, but about one magnetic run in fifty ended in another state."}, "notes": ["A learned potential took the relaxation's first steps, and DFT finished it. No distortion of lower symmetry was looked for, except any that an order of spins or orbitals brings, so the crystal may be unstable against one.", "The hull is built from a list of measured and predicted phases of these elements, in the same method. Most of those were relaxed by a learned potential and then loosely by DFT, which in a few left the potential's cell as it was.", "In our tests the cohesive energies of 22 transition metals missed by 0.4 eV per atom on average, and a compound carries its elements' errors in proportion.", "The states at the Fermi level are averaged over about 0.1 eV.", "A label such as Pd1 counts that element's sites, in the structure's order.", "The formation energy is relative to hcp Mg, fcc Pd (ferromagnetic in r²SCAN, unlike the real metal; the moments lower that metal by about 10 meV per Pd atom) and hcp Zn.", "Our list of phases has no other structure of this formula, so none was compared."], "structure": {"cell": {"a": 4.517, "c": 6.217}, "sites": [["Mg", "4i", 0, 0.5, 0.2412], ["Pd", "1a", 0, 0, 0], ["Pd", "1d", 0.5, 0.5, 0.5], ["Zn", "1b", 0, 0, 0.5]], "relaxed_in": "r²SCAN", "before_relaxation": {"source": "a calculated one from the Alexandria database", "space_group": "P4/mmm", "cell": {"a": 4.613, "c": 6.104}, "sites": [["Mg", "4i", 0, 0.5, 0.2414], ["Pd", "1a", 0, 0, 0], ["Pd", "1d", 0.5, 0.5, 0.5], ["Zn", "1b", 0, 0, 0.5]]}}, "values": {"formation_energy_eV_per_atom": -0.403, "energy_above_hull_meV_per_atom": 92, "cohesive_energy_eV_per_atom": 2.76, "band_gap_eV": 0.0, "states_at_fermi_level_per_eV_per_atom": 0.3, "unenhanced_sommerfeld_coefficient_mJ_per_K2_per_mol_of_atoms": 0.71, "density_g_per_cm3": 4.91, "volume_Å3_per_atom": 18.12, "magnetic_order": "none", "dimensions_of_bonding": 3, "is_polar": false, "nearest_neighbours_Å": {"Mg–Pd": 2.71, "Mg–Zn": 2.77}, "neighbours": {"Mg": "4 Pd (2 at 2.71 and 2 at 2.77 Å), 2 Zn at 2.77 Å and 6 Mg (1 at 3.00, 4 at 3.19 and 1 at 3.22 Å)", "Pd1": "8 Mg at 2.71 Å and 2 Zn at 3.11 Å", "Pd2": "8 Mg at 2.77 Å and 4 Zn at 3.19 Å [distorted cuboctahedron]", "Zn": "8 Mg at 2.77 Å and 6 Pd (2 at 3.11 and 4 at 3.19 Å)"}, "lowest_mixture_of_other_formulas": [{"formula": "Mg2PdZn", "space_group": "Cmcm", "share_of_atoms": 0.571, "formation_energy_eV_per_atom": -0.471, "structure_is_by_analogy": true}, {"formula": "Mg2Pd", "space_group": "Fd-3m", "share_of_atoms": 0.429, "formation_energy_eV_per_atom": -0.528, "structure_is_from": "the Materials Project"}], "energy_above_that_mixture_meV_per_atom": 92}, "notes_on_the_results": {"notes": ["No lower state came from starting with parallel spins."]}, "run_times": {"relaxation_and_ground_state": ["The learned potential PET-MAD, first guess at the structure, which DFT may not use (7 atoms): 8 s on 4 vCPUs (AMD EPYC).", "r²SCAN single point, 5 runs (7 atoms): from 7 s (256 k-points, light settings) to 14 s (256 k-points, spin-polarised, light settings) on 4 vCPUs (Intel Xeon), summing to 58 s.", "r²SCAN relaxation (7 atoms, 294 k-points, 4 steps): 16 s on 4 vCPUs (Intel Xeon).", "r²SCAN relaxation (7 atoms, 720 k-points, 5 steps): 9 s on 16 vCPUs (Intel Xeon).", "r²SCAN single point with band energies (7 atoms, 360 k-points, bands at 186 k-points): 19 s on 4 vCPUs (Intel Xeon).", "Together these used 9.1 vCPU-minutes."]}}